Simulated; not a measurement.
{"formula": "Ti2Mn2CoIrSi2", "space_group": "P-4m2", "property": "Bader charges", "method": {"name": "r²SCAN, with Bader's analysis of the density", "program": "our DFT code", "known_error": "In our tests on over 100 crystals, our DFT code's and VASP's mean charges of an element differed by 0.01 e in the median, and by about 0.3 e at most, in perchlorates, where our DFT code's match a calculation with all the electrons."}, "notes": ["Sites are numbered by element in the order of the structure's list, and are given only where an element's atoms differ by 0.05 e or more.", "A Bader charge is not an oxidation state: in a salt it's usually smaller, and in an alloy it also counts how the atoms share the space.", "Our own script averages the atoms' charges, and gives any maximum of the density on a bond between two like atoms of a non-metal or metalloid to those atoms.", "The values leave out spin–orbit coupling.", "The remaining notes are on the crystal's structure and ground state.", "r²SCAN puts the magnetic metals Cr, Fe and Co too low in energy beside many of their compounds, so one that has been made can seem unstable, most of all where that element is among its competing phases.", "In an intermetallic compound, boride, carbide or silicide of a transition metal, the gap in r²SCAN can be too wide as well as too narrow."], "structure": {"cell": {"a": 4.088, "c": 5.794}, "sites": [["Ti", "2g", 0, 0.5, 0.2406], ["Mn", "1a", 0, 0, 0], ["Mn", "1c", 0.5, 0.5, 0.5], ["Co", "1b", 0.5, 0.5, 0], ["Ir", "1d", 0, 0, 0.5], ["Si", "2g", 0, 0.5, 0.7555]], "relaxed_in": "r²SCAN", "starting_structure": "a calculated one from the Open Quantum Materials Database"}, "values": {"mean_charges_e": {"Ti": 1.38, "Mn": -0.13, "Co": -0.78, "Ir": -1.81, "Si": 0.04}, "charges_of_unlike_sites_e": {"Mn1": -0.2, "Mn2": -0.06}, "mean_basin_volumes_Å3": {"Ti": 8.5, "Mn": 11.5, "Co": 13.0, "Ir": 19.1, "Si": 12.3}}, "ground_state": {"method": "r²SCAN", "program": "our DFT code", "energy_above_hull_meV_per_atom": 94, "magnetic_order": "none"}, "run_times": {"this_property": ["Our DFT code, r²SCAN single point with Bader charges (8 atoms, 392 k-points): 28 s on 4 vCPUs (AMD EPYC)."]}}